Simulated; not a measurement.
{"formula": "Li6CdTl5", "space_group": "Immm", "property": "electric field gradients and quadrupole couplings", "method": {"name": "r²SCAN", "program": "dft", "known_error": "In our tests on 74 crystals, 83 quadrupole couplings of various elements lay typically 10% from the measured ones, and within 25% four times in five, though small ones can be far off."}, "notes": ["The gradients are for atoms at rest. Vzz is the tensor's principal value of largest size. A coupling is the size of eQVzz/h, for the isotope's tabulated quadrupole moment Q (Stone, IAEA, INDC(NDS)-0833, 2021). A site's number counts its element's sites in the structure's order.", "Spin–orbit coupling is left out, which can move the gradients at and beside Tl. In our tests it moved some heavy elements' by next to nothing, and Bi's in Bi₂Se₃ by over half."], "caution": "Some of these results are doubtful; see the notes after them.", "values": {"sites": {"Li1": {"Vzz_1e21_V_per_m2": 0.01}, "Li2": {"Vzz_1e21_V_per_m2": -0.01}, "Cd": {"Vzz_1e21_V_per_m2": null}, "Tl1": {"Vzz_1e21_V_per_m2": -4.16, "asymmetry": 0.21}, "Tl2": {"Vzz_1e21_V_per_m2": null}, "Tl3": {"Vzz_1e21_V_per_m2": null}}}, "structure": {"cell": {"a": 4.861, "b": 6.773, "c": 14.553}, "sites": [["Li", "4g", 0, 0.2525, 0], ["Li", "8l", 0, 0.2493, 0.3331], ["Cd", "2b", 0, 0.5, 0.5], ["Tl", "2c", 0.5, 0.5, 0], ["Tl", "4i", 0, 0, 0.161], ["Tl", "4j", 0.5, 0, 0.3318]], "relaxed_in": "r²SCAN", "starting_structure": "a calculated one from the Alexandria database"}, "ground_state": {"method": "r²SCAN", "program": "dft", "energy_above_hull_meV_per_atom": 3, "magnetic_order": "none"}, "notes_on_the_results": {"notes": ["In 10²¹ V/m², Vzz comes out as −0.26 (asymmetry 0.60) at Cd, +2.03 (asymmetry 0.33) at Tl2 and −0.59 (asymmetry 0.18) at Tl3. That isn't given as a value, since it changes much with the k-points.", "At Li1, a coarser mesh of k-points changes the gradient by 62%.", "At Tl1, a coarser mesh of k-points may change the gradient by up to a quarter, or by 0.04 × 10²¹ V/m² where it is small.", "We haven't compared a gradient at Tl1 with measurement, so the known error doesn't cover it.", "At Li1 the asymmetry comes out as 0.01, with Vzz along c, and 7Li's coupling and highest NQR line as 0.01 and 0.005 MHz. Only Vzz is given as a value, and it shows only that the gradient is near zero, since in a metal so small a one may be mostly the k-mesh's noise.", "At Li2 the asymmetry comes out as 0.80, with Vzz at 90° to its shortest bond (to Tl), and 7Li's coupling and highest NQR line as 0.0074 and 0.0041 MHz. Only Vzz is given as a value, and it shows only that the gradient is near zero, since in a metal so small a one may be mostly the k-mesh's noise."]}, "run_times": {"this_property": ["r²SCAN single point with electric field gradients, 2 runs (12 atoms): 11 s (432 k-points) and 23 s (960 k-points) on 16 vCPUs (Intel Xeon)."]}}